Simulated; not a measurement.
{"formula": "MgAl2", "space_group": "I4_1/amd", "property": "barrier to an atom's migration", "of": {"atom": "Al", "mechanism": "vacancy", "path": "the easiest"}, "method": {"name": "r²SCAN in a supercell, on paths from nudged elastic bands in the learned potential PET-MAD", "program": "The DFT code, with UPET 0.3.1 and ASE 3.30 for the paths", "known_error": "For vacancies in eight pure metals in our tests, plain r²SCAN missed measured barriers by 0.12 eV on average."}, "notes": ["The barrier is the least energy, above the lowest form of one isolated vacancy, at which the hops that were found join into an endless path. The energy to make the vacancy, its binding to other defects, and zero-point motion are left out.", "The supercell has 108 atoms and repeats every 12.4 Å, with the crystal's lattice held. The vacancy is neutral, since the crystal is a metal.", "The potential's own figures and the size corrections come from structures that the learned potential PET-MAD relaxed and DFT didn't. The potential was trained on r²SCAN.", "Each energy has its own size correction, for the strain between the defect and its periodic copies, which the potential finds in a cell of 216 atoms.", "The limiting hop is that of DFT's path, and needn't be the one that sets the potential's own barrier.", "An element's sites are numbered in the order in which the structure lists them.", "The search follows a limited number of forms and hops, and can miss a lower path.", "Fixed settings of the search for hops, unless a run says otherwise: BFGS relaxes the defect's forms to 0.015 eV/Å or for 150 steps, whichever comes first. Each hop is first relaxed halfway along, in up to 5 of the roomiest ways past the atoms in between. Only hops that may bear on a barrier, and a few more, get a band, by one of those ways. Another way gets one only if its middle lies below that band's top, so a lower way can be missed. A band starts with 5 to 9 images between its ends, and has springs of 1 eV/Å² and the improved tangent. FIRE moves it to 0.3 eV/Å or for 25 steps, and then, with its top image climbing and looser limits for the others, to 0.04 eV/Å or for 80 steps. A band that passes a resting place is split there. A top image that hasn't settled is then moved on its own, by BFGS. A hop is given up if its ends relax to other places, if over 0.12 eV/Å is left on its top image, or if an atom jumps over 2.2 Å between images. In a larger cell BFGS relaxes each form and saddle to 0.01 eV/Å or for 110 steps, with a saddle kept from moving along its unstable mode, or along its band if none is found. It counts as lost there if its fastest atom's distance to one of its 4 nearest neighbours changes by over 0.3 Å. Any band still running 120 minutes into the search is stopped, and so is any relaxation at 180 minutes.", "Fixed settings of the denser bands in PET-MAD: up to 12 hops that still have no saddle, and may decide the easiest path or the barrier that was asked for, get such bands from two starts, and keep the lower. Those have 7 to 35 images between their ends, whatever number the run has set, and springs of 5 eV/Å². FIRE moves them whole for up to 250 steps, and only then do their top images climb, by BFGS. They are given up 220 minutes into the search, and in this potential the search's other two limits on time are 180 minutes longer than usual.", "Fixed settings of DFT's correction of a hop: it takes up to 10 quasi-Newton steps, which start from the potential's force constants and move no atom over 0.2 Å. They end once the next is predicted to change the energy by under 0.02 eV, or 0.06 after the last that is allowed, and that change is added. A saddle whose first forces reach 0.15 eV/Å (rms) is also tested by a step off it, if any step is left.", "The remaining notes are on the crystal's structure and ground state.", "A real form can lie above another if it is made at high pressure or temperature. DFT can also misrank two forms, as r²SCAN puts rutile above anatase, and hcp Co above bcc."], "caution": "Some of these results are doubtful; see the notes after them.", "values": {"barrier_eV": 0.63, "path_crosses_the_crystal": "in the ab plane", "hops_calculated_in_DFT": [{"between": "Al1 and Al1", "length_Å": 2.93, "direction": "along ⟨110⟩", "saddle_above_the_lowest_form_eV": 0.63}, {"between": "Al1 and Al2", "length_Å": 2.9, "direction": "in the bc plane", "saddle_above_the_lowest_form_eV": 0.64}, {"between": "Al1 and Al2", "length_Å": 2.92, "direction": "in the ac plane", "saddle_above_the_lowest_form_eV": 0.68}], "energy_above_the_lowest_form_eV": {"Al1": 0.0, "Al2": 0.09}, "neighbours_of_the_moving_atom": {"at_the_limiting_saddle": "4 Al at 2.56 to 2.73 Å and 2 Mg at 2.87 Å", "nearest_other_atom_there": "Mg at 3.44 Å", "nearest_Al_there_had_they_not_moved": "2.15 to 2.59 Å", "nearest_Al_when_it_is_on_its_lattice_site": "8 at 2.92 Å"}, "size_correction_in_the_barrier_eV": 0.02, "by_the_learned_potential_alone": {"barrier_eV": 0.58, "energies_along_the_limiting_hop_without_size_correction_eV": [0.06, 0.27, 0.56, 0.66, 0.67, 0.66, 0.55, 0.26, 0.05], "limiting_hop_bows_by_Å": 0.7}}, "structure": {"origin_choice": 2, "cell": {"a": 4.142, "c": 24.957}, "sites": [["Mg", "8e", 0, 0.25, 0.2932], ["Al", "8e", 0, 0.25, 0.1255], ["Al", "8e", 0, 0.25, 0.7931]], "relaxed_in": "r²SCAN", "starting_structure": "a calculated one from the Materials Project"}, "ground_state": {"method": "r²SCAN", "program": "dft", "energy_above_hull_meV_per_atom": 35, "magnetic_order": "none"}, "notes_on_the_results": {"notes": ["As the potential relaxes it, without DFT, the vacancy is lowest at Al2. It is 0.05 eV higher at Al1.", "The potential's figures are counted from its own lowest form, which it puts 0.05 eV below the one that is lowest in r²SCAN.", "For the lowest vacancy, the other form and 1 of the other saddles, DFT's energy is that of a structure which the potential relaxed and DFT didn't, since DFT's forces on it were already small. Only hops between Al's own sites were tried, though in an alloy a path through another element's may be lower.", "On the potential's vacancy and saddle, r²SCAN found forces of 0.03 eV/Å (rms). Relaxing the saddle in r²SCAN moved atoms by up to 0.05 Å. That took 1 step for the saddle.", "Of 10 candidate hops, the potential has a finished band for 6. With no correction for the cell's size, it has the limiting hop's top at 0.67 eV. The lowest hops that this calculation left to the potential are one from Al2 to Al2, of 4.09 Å along c, with its top at 0.80 eV; one from Al1 to Al1, of 4.14 Å along a, at 1.01 eV; one from Al2 to Al2, of 2.99 Å in the ac plane, at 1.03 eV. Those with no finished band include one from Al2 to Al2, of 4.14 Å along a, whose roughly relaxed middle lies at 1.87 eV.", "Joining hops into one network in all three directions takes 1.10 eV, by a calculation that rests partly on structures which only the potential relaxed.", "In the supercell the potential has 0.57 eV for the saddle that limits its own easiest path, and on the same structures, with no atom moved, a second potential, PET-OMat, has 0.52 eV.", "The remaining notes are on the crystal's structure and ground state.", "The crystal lies 35 meV per atom above another structure of this formula, one from the Materials Project in space group P6_3/mmc."]}, "run_times": {"this_property": ["The learned potential PET-MAD, relaxations and nudged elastic bands for a vacancy's hops, then single points of the smaller cell in PET-OMat (107 atoms, at least 6 paths, minima and saddles relaxed again with 215 atoms): 4.4 min on 16 vCPUs (AMD EPYC).", "The learned potential PET-MAD, finite-difference Hessian to precondition DFT's steps, 5 runs (107 atoms): 2.2 to 3.3 min each on 4 vCPUs (AMD EPYC), summing to 14 min.", "r²SCAN single point, 7 runs (107 atoms, 32 k-points): 31 s to 2.6 min each on 16 vCPUs, summing to 12 min.", "Together these used 5.3 vCPU-hours."]}}